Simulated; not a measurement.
{"kind": "a ferroelectric domain wall's energy and its barrier to moving", "material": "BeO", "phase": "wurtzite (P6₃mc), whose non-polar parent has flat hexagonal layers. That phase is assumed, and needn't be the stable one, nor switch in practice", "condition": "a bulk crystal strained across its polar axis, by +2% in both directions, with c relaxed, as in a film", "wall": "180° wall on (10-10), the zigzag inversion boundary IDB*", "method": "Plane-wave PAW DFT at 0 K, with no applied field and no zero-point energy, in our DFT code, whose builds are named with the runs below. The main method is r²SCAN+rVV10, on whose forces the structures were relaxed. The periodic cell has 36 sites and two walls, and is 21 Å long. Its first two vectors are the single domain's, and its third was free, under that domain's own stress, so that the energies are enthalpies. The two domains were joined at a plane and relaxed, from 3 starts. The learned potential PET-MAD then relaxed 15 shaken or shifted copies of one wall, and found no other low form that passed our tests. The step is a climbing elastic band of 7 images, on which one wall moves by 2.37 Å to its next like place, everywhere at once. PET-MAD relaxed 4 starting paths, and DFT 1 of them, with steps that the potential proposed. All that was done again in r²SCAN and PBEsol, each from its own relaxed crystal. The values in LDA and HSE06 are single points on the main method's structures, stretched to each one's own lattice, which tend to agree better than separate relaxations would. Our DFT code's energies are on a 4×7×1 k-mesh through Γ, where the relaxations had it shifted, at a cutoff of 540 eV (510 in HSE06). Its search for lower electronic states was on for each of those points, which were closed shells, without spin. A real wall moves far more easily, by small nuclei and with the help of heat.", "numerical_checks": "In a few early wurtzites and PbTiO₃, VASP's wall energies and barriers on the same structures lay within 3% of these. In 19 walls a search three times as wide changed no energy by over 0.1%, and lowered no barrier by over 3.4 mJ/m² (7%). In short cells of 17 wurtzites and PbTiO₃ the RPA's wall energies lay 3 to 14% over r²SCAN's, and its barriers within 9%. In AgI, CuI and CuBr its energies were 25 to 290% higher, and its barriers up to 41%. In nine fluorites its energies lay within 3%, but for the Pbca wall's, which were about 10 mJ/m² (35 to 71%) lower, and its barriers were up to 54% higher. In longer cells GaN's values moved by under 1%, and the energy and barrier of PbTiO₃'s 90° wall by 1.5 and 11%.", "series": ["The 180° wall on (10-10), the zigzag inversion boundary IDB*, in bulk BeO that is strained across its polar axis, changing the biaxial strain"], "lab_check": "No measured barrier or binding energy was found, nor any directly measured wall energy, so those are unchecked. The main method met five of six marks on walls' structure and gap, which were set beforehand. At GaN's (10-10) wall one domain's Ga layers lie 7.5 pm along c from the other's N layers, against a measured 8 ± 1 (7% less), and the wall expands by 4.7 pm, against 0 ± 4, which is the miss (1.7% of the planes' spacing; Labat et al., doi:10.1021/acsnano.5b03857). That plane is lower than (11-20), as is seen. The gap there is unchanged within 0.4%, where luminescence suggests a fall of 0.55% (arXiv:1607.04036). That met its mark only barely, so small changes of a gap shouldn't be trusted. In GaN with 31% Sc, the steps between facing columns are 2% larger for the metals, and 15% smaller for N, than those imaged in a film that its authors modelled at that share (arXiv:2312.08645).", "wall_energy_mJ_per_m2": {"r²SCAN+rVV10": 210.9, "r²SCAN": 198.3, "PBEsol": 202.8, "LDA": 227.0, "HSE06": 190.3}, "barrier_to_one_step_mJ_per_m2": {"r²SCAN+rVV10": 460.3, "r²SCAN": 457.4, "PBEsol": 431.9, "LDA": 467.9, "HSE06": 459.8}, "agreement": "The methods agree on the sign of the wall's energy, and span 16% of the largest value. The methods agree on the sign of the barrier, and span 8% of the largest value.", "frame": "The wall lies in the xy plane, with the domain A above it and B below, and a step moves it upwards, so that B grows. From the non-polar parent, A's cations are shifted against its anions towards +x, and B's towards −x, and at a 90° wall both towards +z as well. A row is a line of atoms along x.", "in_r²SCAN+rVV10": {"single_domain": {"lattice_Å": {"a": 2.741, "c": 4.333}, "tensile_stress_GPa": {"a": 10.3, "c": 0.0}, "change_of_polarisation_as_the_wall_passes_by_Berry_phases_µC_per_cm2": 237.6}, "expansion_across_the_wall_pm": 3, "offset_of_A's_cation_lattice_from_B's_along_x_and_y_pm": [68, 0], "rows_across_the_wall": {"columns": "element, height above the wall (Å), shift along x (Å) from the middle of its three anions in the basal plane and the two along c", "rows": ["Be -4.0 -0.518", "Be -3.2 -0.523", "Be -1.6 -0.521", "Be -0.8 -0.439", "Be 0.8 0.439", "Be 1.6 0.521", "Be 3.2 0.523", "Be 4.0 0.518", "Be 5.5 0.520"]}, "bonds_and_charges": {"about": "An ion's neighbours are the counter-ions within 1.27 times the mean of its three shortest bonds.", "in_a_domain": {"Be": {"ions_by_number_of_neighbours": {"4": 2}, "shortest_mean_longest_bond_Å": [1.647, 1.661, 1.666], "least_and_most_Bader_charge": [1.76, 1.76]}, "O": {"least_and_most_Bader_charge": [-1.76, -1.76]}}, "within_2.9_Å_of_the_wall": {"Be": {"ions_by_number_of_neighbours": {"4": 4}, "shortest_mean_longest_bond_Å": [1.642, 1.655, 1.678], "least_and_most_Bader_charge": [1.76, 1.76]}, "O": {"least_and_most_Bader_charge": [-1.76, -1.76]}}, "the_same_at_the_top_of_the_step": {"Be": {"ions_by_number_of_neighbours": {"3": 1, "4": 4}, "shortest_mean_longest_bond_Å": [1.606, 1.648, 1.707], "least_and_most_Bader_charge": [1.76, 1.77]}, "O": {"least_and_most_Bader_charge": [-1.77, -1.75]}}}, "step": {"wall's_area_in_the_cell_Å2": 11.9, "images'_energies_meV": [0, 86, 269, 341, 265, 341, 271, 85, 0], "share_of_the_step's_dipole_by_formal_charges": [0.0, 0.08, 0.2, 0.32, 0.5, 0.68, 0.8, 0.92, 1.0], "furthest_move": "Be, by 0.66 Å", "order": "The cell's 2 moving rows go one after another.", "field_that_would_tilt_every_image_below_the_start_to_first_order_MV_per_cm": 32.0}}, "in_r²SCAN": {"lattice_Å": {"a": 2.745, "c": 4.339}, "tensile_stress_GPa": {"a": 10.2, "c": 0.0}, "change_of_polarisation_as_the_wall_passes_by_Berry_phases_µC_per_cm2": 237.2}, "in_PBEsol": {"lattice_Å": {"a": 2.746, "c": 4.337}, "tensile_stress_GPa": {"a": 9.7, "c": 0.0}, "change_of_polarisation_as_the_wall_passes_by_Berry_phases_µC_per_cm2": 235.9}, "band_edges": {"about": "On the k-mesh, with the potentials lined up in the middles of the domains.", "r²SCAN+rVV10": {"gap_of_a_single_domain_eV": 8.096, "gap_of_the_cell_with_walls_eV": 8.003, "shifts_of_its_valence_and_conduction_edges_eV": [0.06, -0.04]}, "HSE06": {"gap_of_a_single_domain_eV": 9.208, "gap_of_the_cell_with_walls_eV": 9.12, "shifts_of_its_valence_and_conduction_edges_eV": [0.06, -0.03]}}, "structure_in_r²SCAN+rVV10": {"about": "The atoms within 5.5 Å of the plane where the domains were joined, in Å.", "cell": [[4.333, 0.0, 0.0], [0.0, 2.741, 0.0], [0.0, 1.37, 21.416]], "atoms": ["Be -0.352 1.371 -3.962", "O 2.333 1.371 -3.963", "Be 1.812 0.000 -3.178", "O 0.167 0.000 -3.175", "Be -0.353 0.000 -1.580", "O 2.338 0.000 -1.588", "Be 1.825 1.371 -0.829", "O 0.164 1.371 -0.822", "Be 0.320 1.371 0.838", "O 1.981 1.371 0.832", "Be 2.498 2.741 1.590", "O -0.193 2.741 1.598", "Be 0.334 2.741 3.188", "O 1.978 2.741 3.185", "Be 2.497 1.371 3.973", "O -0.188 1.371 3.973"]}, "run_times": ["r²SCAN+rVV10 relaxation of the unit cell in our DFT code, with starts or steps proposed by the learned potential PET-MAD, and its Berry phases, 2 runs (4 atoms): 26 to 38 s each on 8 vCPUs (AMD EPYC).", "r²SCAN+rVV10 relaxations and elastic bands of a clean wall in our DFT code, with starts or steps proposed by the learned potential PET-MAD (36 atoms): 219 s on 16 vCPUs (AMD EPYC).", "r²SCAN+rVV10 single points in our DFT code, with a search for lower electronic states (36 atoms): 19 s on 16 vCPUs (AMD EPYC).", "LDA relaxation of the unit cell in our DFT code, with starts or steps proposed by the learned potential PET-MAD, and its Berry phases, 2 runs (4 atoms): 24 to 32 s each on 8 vCPUs (AMD EPYC).", "LDA single points in our DFT code, with a search for lower electronic states (36 atoms): 12 s on 16 vCPUs (AMD EPYC).", "HSE06 relaxation of the unit cell in our DFT code, with starts or steps proposed by the learned potential PET-MAD, 2 runs (4 atoms): 17 to 18 s each on 8 vCPUs (AMD EPYC).", "HSE06 single points in our DFT code, with a search for lower electronic states (36 atoms): 13 s on one H200.", "r²SCAN relaxation of the unit cell in our DFT code, with starts or steps proposed by the learned potential PET-MAD, and its Berry phases, 2 runs (4 atoms): 23 to 28 s each on 8 vCPUs (AMD EPYC).", "r²SCAN relaxations and elastic bands of a clean wall in our DFT code, with starts or steps proposed by the learned potential PET-MAD (36 atoms): 113 s on 16 vCPUs (AMD EPYC).", "r²SCAN single points in our DFT code, with a search for lower electronic states (36 atoms): 12 s on 16 vCPUs (AMD EPYC).", "PBEsol relaxation of the unit cell in our DFT code, with starts or steps proposed by the learned potential PET-MAD, and its Berry phases, 2 runs (4 atoms): 20 to 27 s each on 8 vCPUs (AMD EPYC).", "PBEsol relaxations and elastic bands of a clean wall in our DFT code, with starts or steps proposed by the learned potential PET-MAD (36 atoms): 220 s on 16 vCPUs (Intel Xeon).", "PBEsol single points in our DFT code, with a search for lower electronic states (36 atoms): 9 s on 16 vCPUs (AMD EPYC)."]}